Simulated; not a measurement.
{"material": "amorphous Zr₅₀N₄₀W₁₀", "nominal_atomic_percent": {"N": 40.0, "W": 10.0, "Zr": 50.0}, "how_its_cells_were_made": "The learned potential PET-MAD-S 1.6 cooled 6 melts of about 100 atoms (starting temperature 3900 to 4400 K) at 91 to 290 K/ps, with its pressure corrected to DFT's, to 45% of their starting temperature, and then to 300 K in a few ps. VASP, in r²SCAN at one k-point, without spin, then relaxed each glass's atoms and volume at 0 K. Springs keep nitrogen atoms from pairing while a cell is hot, so a real melt might lose that nitrogen as gas. So fast a quench leaves more disorder than a real glass has, and the composition may really crystallise or unmix.", "cell": "Number 4 of 6. One cell's values scatter about the glass's.", "atoms_in_the_cell": {"N": 40, "W": 10, "Zr": 50}, "structure": {"method": "A learned potential's quench, relaxed in r²SCAN by VASP.", "cubic_cell_side_angstrom": 11.484, "positions_angstrom": {"N": [[3.09, 9.79, 9.44], [3.03, 7.41, 6.9], [7.13, 7.41, 6.2], [1.16, 8.74, 3.7], [3.56, 9.51, 1.87], [5.91, 2.84, 0.16], [8.22, 8.59, 10.03], [7.02, 1.29, 2.3], [11.2, 8.24, 9.65], [3.15, 1.58, 0.12], [0.29, 9.85, 0.93], [7.68, 1.42, 5.17], [5.51, 11.14, 10.82], [0.36, 0.38, 5.79], [9.66, 0.06, 3.56], [6.21, 10.37, 4.47], [2.9, 0.39, 7.53], [4.86, 1.7, 5.8], [0.22, 2.36, 8.52], [3.32, 4.35, 7.94], [4.02, 1.17, 2.91], [0.75, 4.35, 6.25], [1.47, 6.14, 1.03], [11.26, 11.4, 9.89], [8.48, 0.22, 10.55], [3.05, 10.28, 5.2], [0.65, 1.49, 1.38], [8.06, 5.64, 9.67], [8.65, 3.77, 1.83], [8.14, 2.57, 9.21], [5.06, 5.28, 10.61], [5.86, 4.26, 3.5], [8.28, 10.09, 7.01], [1.57, 2.42, 4.39], [7.08, 6.62, 1.14], [5.54, 10.76, 8.01], [11.09, 5.77, 8.52], [8.86, 9.63, 1.52], [5.09, 2.3, 9.05], [11.27, 7.55, 6.05]], "W": [[0.49, 4.22, 4.1], [7.32, 5.92, 7.63], [6.3, 8.38, 4.54], [9.43, 7.06, 9.06], [9.58, 4.86, 3.32], [11.05, 6.33, 1.83], [0.05, 7.08, 4.15], [5.08, 6.99, 6.35], [2.18, 5.61, 2.89], [4.56, 5.68, 3.92]], "Zr": [[2.51, 2.69, 2.33], [5.21, 1.06, 0.96], [6.69, 0.84, 9.21], [0.75, 9.78, 5.53], [8.81, 2.12, 3.42], [3.44, 6.06, 0.27], [5.01, 3.34, 7.15], [5.17, 7.74, 2.05], [3.87, 3.35, 10.49], [3.73, 0.44, 9.5], [7.3, 5.41, 4.87], [10.12, 8.44, 0.13], [8.1, 2.29, 0.3], [10.39, 5.51, 6.47], [1.73, 8.33, 1.61], [4.35, 10.58, 3.49], [7.41, 10.05, 11.35], [6.37, 0.12, 6.19], [2.61, 5.41, 5.96], [9.7, 4.15, 9.28], [1.09, 1.82, 10.56], [11.32, 2.46, 6.33], [10.7, 9.65, 2.92], [8.33, 7.6, 2.6], [8.15, 2.88, 6.75], [2.82, 0.93, 5.51], [6.83, 8.91, 8.01], [0.14, 1.05, 3.56], [3.09, 8.1, 4.56], [0.49, 6.26, 10.6], [4.23, 9.34, 11.12], [7.73, 10.78, 3.01], [4.0, 6.2, 8.73], [1.17, 9.76, 10.3], [8.81, 5.43, 0.37], [9.78, 1.29, 9.02], [1.27, 4.23, 8.39], [5.81, 2.22, 3.94], [2.15, 11.36, 1.33], [9.71, 9.88, 8.85], [0.9, 0.2, 7.96], [9.55, 11.46, 5.86], [10.43, 0.06, 0.4], [10.92, 3.22, 1.22], [3.67, 9.68, 7.37], [6.65, 3.99, 9.72], [6.51, 7.0, 10.59], [6.03, 4.62, 1.37], [9.18, 8.31, 5.97], [0.89, 7.66, 7.83]]}}, "density": {"method": "The volume that VASP's r²SCAN gave after the learned potential's quench.", "known_error": "Against 31 measured amorphous metals it was 3% high on average, and its root-mean-square error in a change was 9%.", "g_per_cm3": 7.63}, "resistivity": {"method": "Calculated by the Kubo–Greenwood formula, in r²SCAN without spin, by our plane-wave PAW DFT code, at 500 eV on a shifted 3×3×3 mesh. The formula's delta function is broadened to a half-width of 0.1 eV at 1/e of its height. The conductivity is averaged over the axes. The structure is VASP's relaxed one, with no thermal motion, so the temperature enters only by the Fermi function. Spin–orbit coupling, localisation beyond the cell, and a real sample's impurities, voids and surfaces are left out.", "known_error": "It narrowly missed our bar on 93 measured amorphous metals with under 40% of Mn, Fe and Co. It was about 10% low on average, and the root-mean-square error of the logarithm was 26% (32% among films), against 53% for one constant. By a split made afterwards, the 71 that are based on transition metals give 21% against 28%, with 83% of clearly different pairs in the right order, where our bar is 85%. All ten that measure over 300 µΩ cm came out at 0.4 to 0.7 of that. Only one of the 93 held nitrogen, and none was a boride or phosphide of an early transition metal.", "at_300_k_microohm_cm": 324.0, "at_other_broadenings_microohm_cm": {"0.05 eV": 348.0, "0.2 eV": 316.0, "0.4 eV": 274.0}, "notes_on_the_results": {"cautions": ["The ten checked alloys that were calculated at over 200 µΩ cm came out at 0.5 to 1.4 of their measured values, and mostly too low."]}}, "density_of_states": {"method": "Our sums over the same levels, in r²SCAN without spin, by our plane-wave PAW DFT code, each broadened by exp(−x²/s²) with s = 0.15 eV, and counting both spins.", "known_error": "It wasn't checked against measurements. A measured Sommerfeld coefficient is larger than the bare one, by the electrons' coupling to vibrations and spins.", "at_the_fermi_level_per_ev_and_atom": 0.41}, "run_times": ["r²SCAN ground state and Kubo–Greenwood sums in our DFT code (100 atoms): 134 s on 16 vCPUs (AMD EPYC)."]}